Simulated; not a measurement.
{"material": "Ba₀.₅Pb₀.₅Zr₀.₅Sn₀.₅O₃/LaLuO₃ on Ba₀.₅Pb₀.₅Zr₀.₅Sn₀.₅O₃(001)", "family": "junctions of perovskite oxides", "design": {"substrate": "Ba0.5Pb0.5Zr0.5Sn0.5O3", "face": "001", "first": "Ba0.5Pb0.5Zr0.5Sn0.5O3", "second": "LaLuO3"}, "junction": "Ba₀.₅Pb₀.₅Zr₀.₅Sn₀.₅O₃/LaLuO₃ on Ba₀.₅Pb₀.₅Zr₀.₅Sn₀.₅O₃(001)", "structure": "perovskite", "substrate": "Ba₀.₅Pb₀.₅Zr₀.₅Sn₀.₅O₃", "face": "(001)", "method": {"program": "dft", "version": "0.2.0 for most permittivities and relaxations of superlattices for the spin–orbit shift of a valence edge with Lu 4f", "settings": "PAW at 520 eV. Each layer is relaxed in r²SCAN as a strained bulk crystal. Its band edges are those of a dielectric-dependent hybrid, which is PBE0 with its share of exact exchange set once to the inverse of the layer's electronic permittivity in r²SCAN. r²SCAN adds the shifts from a finer k-mesh and from spin–orbit coupling. The potentials at the atoms of an r²SCAN superlattice line up the two layers, whose middles are held while the interfaces relax, and the barriers are the mean of its two interfaces'. Its mesh is 2×2×2 wherever r²SCAN's shifts on that are within 0.02 eV of those on the hybrids' usual mesh."}, "check_against_measurements": {"summary": "The barrier for holes was compared with five measured junctions (Schafranek et al., 2011; Treske et al., 2015; Baniecki et al., 2017; Kim et al., 2019; Hoffmann et al., 2026), which are too few for a verdict. Two of the five are photoemission values that their authors think 0.3 and 0.4 eV too small, and two more junctions were left out since laboratories disagree. Its mean error was 0.58 eV in a value, more than the measured values' mean size of 0.34 eV, and 0.43 eV in a change between two junctions, which beats predicting no change (0.73 eV) only through one of the five. Two barriers calculated as 1.1 eV were measured as 0.16 and 0.30 eV, and one calculated as −0.54 eV as 0.15 eV. HSE06, which hadn't been chosen beforehand, did better on the same five, with 0.37 eV in a value and 0.16 eV in a change. The barrier for electrons did worse than predicting no change, with a mean error of 1.2 eV on six junctions, whose values were derived from valence offsets and gaps, or from tunnelling fits that their authors call underestimates (Kim et al., 2017 and 2019; Cho et al., 2021). Alloys and the gaps are unchecked.", "properties": {"barrier for holes": {"bar": "missed, with too few cases, an error in a change of 0.43 eV, against a bar of 0.35 and 0.73 for predicting no change, and an error in a value of 0.58 eV, against a bar of 0.17", "least_change_taken_as_resolved": "0.75 eV"}}, "failed": {"barrier for electrons": "an error in a change of 0.83 eV, against a bar of 0.13 and 0.27 for predicting no change"}}, "warnings": "An alloy is one small ordered cell, the interfaces are undoped, and the atoms don't vibrate. Whether a layer could be grown, or would relax its strain, separate or take another structure, is untested. Each bulk layer keeps a centre of inversion, so a ferroelectric is calculated unpolarised. The superlattice's free planes can polarise. In five junctions with a titanate, barring their moves in the plane changed the r²SCAN line-up by up to 0.05 eV. Relaxed in the DFT code's r²SCAN, eleven alloys' lattice constants lay from 0.1% below to 0.8% above the interpolated ones, so an alloy's strains can be out by that much. Two B cations in equal amounts are in rock-salt order, whose gap may be far from a random alloy's. The layers share an AO plane at one interface and a BO₂ plane at the other, and the barriers are the mean of the two. Those planes leave no charge even where the cations' valences differ, so any electron gas is left out.", "definitions": "The barrier for electrons is the second layer's conduction edge less the first's, and that for holes is the first's valence edge less the second's. Of the four methods, the last is the result. The substrate only sets the lattice in the plane. Strain is positive under tension, against a lattice that in an alloy is interpolated linearly between calculated ones.", "barriers_from_the_first_layer_into_the_second_eV": {"r²SCAN": {"electrons": 1.126, "holes": -0.655}, "HSE06": {"electrons": 1.605, "holes": -0.159}, "dielectric-dependent hybrid": {"electrons": 1.67, "holes": -0.054}, "that hybrid with spin–orbit coupling": {"electrons": 2.284, "holes": -0.092}}, "calculated_alignment": "between straddling and staggered, as one barrier is under 0.1 eV", "layers": [{"material": "Ba₀.₅Pb₀.₅Zr₀.₅Sn₀.₅O₃", "is_an_ordered_model_of_an_alloy": true, "strains_along_the_cell_vectors_in_the_plane_percent": [0.0, 0.0], "principal_strains_in_the_plane_percent": [0.0, 0.0], "strain_along_the_growth_percent": 0.59, "mean_bonds_A": {"Zr–O": 2.094, "Sn–O": 2.067}, "mean_B_O_B_angles_degrees": {"in the plane": 171.5, "across the plane": 166.6}, "electronic_permittivity_r2scan": 4.88, "share_of_exact_exchange": 0.205, "orbitals_of_the_edges_r2scan": {"valence": {"O 2p": 0.772, "Pb 6s": 0.211, "Pb 6p": 0.009}, "conduction": {"O 2s": 0.19, "O 2p": 0.101, "Zr 5s": 0.015, "Zr 4d": 0.197, "Sn 5s": 0.179, "Ba 5p": 0.009, "Pb 6p": 0.305}}, "gap_eV": {"r²SCAN": 4.115, "HSE06": 4.852, "dielectric-dependent hybrid": 5.198, "that hybrid with spin–orbit coupling": 4.588}, "structure_before_relaxing_A": {"symbols": ["O", "O", "O", "O", "O", "O", "O", "O", "O", "O", "O", "O", "Zr", "Sn", "Sn", "Zr", "Ba", "Pb", "Ba", "Pb"], "cell": [[5.848, 0.0, 0.0], [0.0, 5.848, 0.0], [0.0, 0.0, 8.271]], "positions": [[1.3158, 1.6082, -0.206758], [4.2398, 1.3158, 0.206758], [1.6082, 4.5322, -0.206758], [4.5322, 4.2398, 0.206758], [0.292424, 0.0, 2.06775], [2.631576, 2.924, 2.06775], [1.3158, 1.6082, 4.342258], [4.2398, 1.3158, 3.928742], [1.6082, 4.5322, 4.342258], [4.5322, 4.2398, 3.928742], [-0.292424, 0.0, 6.20325], [3.216424, 2.924, 6.20325], [0.0, 0.0, 0.0], [2.924, 2.924, 0.0], [0.0, 0.0, 4.1355], [2.924, 2.924, 4.1355], [2.924, 0.0, 2.06775], [0.0, 2.924, 2.06775], [2.924, 0.0, 6.20325], [0.0, 2.924, 6.20325]]}, "structure_after_relaxing_A": {"symbols": ["O", "O", "O", "O", "O", "O", "O", "O", "O", "O", "O", "O", "Zr", "Sn", "Sn", "Zr", "Ba", "Pb", "Ba", "Pb"], "cell": [[5.848, 0.0, 0.0], [0.0, 5.848, 0.0], [0.001291, -0.006785, 8.319861]], "positions": [[1.544287, 1.392011, 8.31525], [4.436794, 1.530986, 0.136551], [1.412498, 4.31023, 8.18331], [4.305005, 4.449204, 0.004611], [0.106023, -0.221296, 2.097145], [2.702293, 3.025268, 2.065347], [1.562364, 1.341508, 4.161436], [4.498056, 1.551239, 4.022593], [1.351235, 4.289976, 4.297268], [4.286927, 4.499707, 4.158425], [5.743268, 0.214511, 6.222716], [3.146998, 2.815947, 6.254514], [0.0, -0.0, 0.0], [2.924, 2.924, 0.0], [0.000646, -0.003392, 4.159931], [2.924646, 2.920608, 4.159931], [2.95914, 0.033283, 2.074377], [0.180317, 3.105323, 2.08484], [2.890152, -0.040067, 6.245484], [-0.179026, 2.735892, 6.235021]]}}, {"material": "LaLuO₃", "is_an_ordered_model_of_an_alloy": false, "strains_along_the_cell_vectors_in_the_plane_percent": [-1.13, -1.13], "principal_strains_in_the_plane_percent": [-1.13, -1.13], "strain_along_the_growth_percent": 1.09, "mean_bonds_A": {"Lu–O": 2.202}, "warning": "The check against measurements took every spin–orbit shift from r²SCAN, so it doesn't test this layer's valence edge's, which is the hybrid's own.", "spin_orbit_shift_of_the_valence_edge": {"method": "the dielectric-dependent hybrid, in the DFT code's", "k_mesh": [2, 2, 2], "eV": 0.039}, "mean_B_O_B_angles_degrees": {"in the plane": 142.6, "across the plane": 141.4}, "electronic_permittivity_r2scan": 4.37, "share_of_exact_exchange": 0.229, "orbitals_of_the_edges_r2scan": {"valence": {"O 2p": 0.666, "Lu 5p": 0.006, "Lu 4f": 0.289, "La 5p": 0.005, "La 5d": 0.025, "La 4f": 0.008}, "conduction": {"O 2p": 0.018, "Lu 5d": 0.311, "La 5d": 0.125, "La 4f": 0.546}}, "gap_eV": {"r²SCAN": 4.585, "HSE06": 6.298, "dielectric-dependent hybrid": 6.813, "that hybrid with spin–orbit coupling": 6.781}, "structure_before_relaxing_A": {"symbols": ["O", "O", "O", "O", "O", "O", "O", "O", "O", "O", "O", "O", "Lu", "Lu", "Lu", "Lu", "La", "La", "La", "La"], "cell": [[5.848, 0.0, 0.0], [0.0, 5.848, 0.0], [0.0, 0.0, 8.422371]], "positions": [[1.3158, 1.6082, -0.210561], [4.2398, 1.3158, 0.210561], [1.6082, 4.5322, -0.210561], [4.5322, 4.2398, 0.210561], [0.292397, 0.0, 2.105593], [2.631603, 2.924, 2.105593], [1.3158, 1.6082, 4.421747], [4.2398, 1.3158, 4.000624], [1.6082, 4.5322, 4.421747], [4.5322, 4.2398, 4.000624], [-0.292397, 0.0, 6.316778], [3.216397, 2.924, 6.316778], [0.0, 0.0, 0.0], [2.924, 2.924, 0.0], [0.0, 0.0, 4.211186], [2.924, 2.924, 4.211186], [2.924, 0.0, 2.105593], [0.0, 2.924, 2.105593], [2.924, 0.0, 6.316778], [0.0, 2.924, 6.316778]]}, "structure_after_relaxing_A": {"symbols": ["O", "O", "O", "O", "O", "O", "O", "O", "O", "O", "O", "O", "Lu", "Lu", "Lu", "Lu", "La", "La", "La", "La"], "cell": [[5.848, 0.0, 0.0], [0.0, 5.848, 0.0], [0.0, 0.0, 8.456417]], "positions": [[1.15422, 1.772541, 7.909585], [4.07822, 1.151459, 0.546832], [1.76978, 4.696541, 7.909585], [4.69378, 4.075459, 0.546832], [0.68923, 0.269919, 2.114104], [2.23477, 3.193919, 2.114104], [1.15422, 1.772541, 4.775041], [4.07822, 1.151459, 3.681376], [1.76978, 4.696541, 4.775041], [4.69378, 4.075459, 3.681376], [5.15877, -0.269919, 6.342313], [3.61323, 2.654081, 6.342313], [-0.0, 0.0, -0.0], [2.924, 2.924, -0.0], [0.0, 0.0, 4.228208], [2.924, 2.924, 4.228208], [3.00564, -0.260125, 2.114104], [-0.08164, 2.663875, 2.114104], [2.84236, 0.260125, 6.342313], [0.08164, 3.184125, 6.342313]]}}], "superlattice": {"thicknesses_A": {"Ba₀.₅Pb₀.₅Zr₀.₅Sn₀.₅O₃": 22.9, "LaLuO₃": 27.5}, "atoms_held": [1, 3, 6, 8, 11, 14, 17, 20, 23, 26, 29, 31, 34, 36, 39, 42, 45, 48, 51, 53, 56, 59, 63, 66, 70, 73, 76, 79, 82, 85, 89, 92, 95, 98, 102, 105, 108, 111, 115, 118], "structure_before_relaxing_A": {"symbols": ["O", "O", "O", "O", "O", "O", "O", "O", "O", "O", "O", "O", "O", "O", "O", "O", "O", "O", "O", "O", "O", "O", "O", "O", "O", "O", "O", "O", "O", "O", "O", "O", "O", "Zr", "Zr", "Zr", "Sn", "Sn", "Sn", "Sn", "Sn", "Zr", "Zr", "Zr", "Ba", "Ba", "Ba", "Pb", "Pb", "Pb", "Ba", "Ba", "Pb", "Pb", "Pb", "O", "O", "O", "O", "O", "O", "O", "O", "O", "O", "O", "O", "O", "O", "O", "O", "O", "O", "O", "O", "O", "O", "O", "O", "O", "O", "O", "O", "O", "O", "O", "O", "O", "O", "O", "O", "O", "O", "O", "Lu", "Lu", "Lu", "Lu", "Lu", "Lu", "Lu", "Lu", "Lu", "Lu", "Lu", "Lu", "Lu", "La", "La", "La", "La", "La", "La", "La", "La", "La", "La", "La", "La", "La"], "cell": [[5.848, 0.0, 0.0], [0.0, 5.848, 0.0], [0.00355, -0.018659, 50.362973]], "positions": [[1.546546, 1.380137, 50.358362], [1.544287, 1.392011, 8.31525], [1.545578, 1.385226, 16.635111], [4.438085, 1.524201, 8.456412], [4.439376, 1.517416, 16.776273], [1.414757, 4.298356, 50.226422], [1.412498, 4.31023, 8.18331], [1.413789, 4.303445, 16.503171], [4.306296, 4.442419, 8.324472], [4.307587, 4.435634, 16.644333], [0.106023, 5.626704, 2.097145], [0.107314, 5.619919, 10.417006], [0.108605, 5.613134, 18.736867], [2.702293, 3.025268, 2.065347], [2.703584, 3.018483, 10.385208], [2.704875, 3.011698, 18.705069], [1.562364, 1.341508, 4.161436], [1.563655, 1.334723, 12.481297], [1.564946, 1.327938, 20.801158], [4.498056, 1.551239, 4.022593], [4.499347, 1.544454, 12.342454], [4.500638, 1.537669, 20.662315], [1.351235, 4.289976, 4.297268], [1.352526, 4.283191, 12.617129], [1.353817, 4.276406, 20.93699], [4.286927, 4.499707, 4.158425], [4.288218, 4.492922, 12.478286], [4.289509, 4.486137, 20.798147], [5.743268, 0.214511, 6.222716], [5.744559, 0.207726, 14.542577], [3.146998, 2.815947, 6.254514], [3.148289, 2.809162, 14.574375], [3.14958, 2.802377, 22.894236], [-0.0, -0.0, -0.0], [0.001291, 5.841215, 8.319861], [0.002582, 5.83443, 16.639722], [2.925291, 2.917215, 8.319861], [2.926582, 2.91043, 16.639722], [0.000646, 5.844608, 4.159931], [0.001937, 5.837823, 12.479792], [0.003228, 5.831038, 20.799653], [2.924646, 2.920608, 4.159931], [2.925937, 2.913823, 12.479792], [2.927228, 2.907038, 20.799653], [2.95914, 0.033283, 2.074377], [2.960431, 0.026498, 10.394238], [2.961722, 0.019713, 18.714099], [0.180317, 3.105323, 2.08484], [0.181608, 3.098538, 10.404701], [0.182899, 3.091753, 18.724562], [2.890152, 5.807933, 6.245484], [2.891443, 5.801148, 14.565345], [5.668974, 2.735892, 6.235021], [5.670265, 2.729107, 14.554882], [5.671556, 2.722322, 22.874743], [1.15777, 1.753882, 24.44689], [1.15777, 1.753882, 32.903307], [1.15777, 1.753882, 41.359724], [4.08177, 1.1328, 25.540554], [4.08177, 1.1328, 33.996971], [4.08177, 1.1328, 42.453388], [4.07822, 1.151459, 0.546832], [1.77333, 4.677882, 24.44689], [1.77333, 4.677882, 32.903307], [1.77333, 4.677882, 41.359724], [4.69733, 4.0568, 25.540554], [4.69733, 4.0568, 33.996971], [4.69733, 4.0568, 42.453388], [4.69378, 4.075459, 0.546832], [0.69278, 0.25126, 27.107826], [0.69278, 0.25126, 35.564243], [0.69278, 0.25126, 44.02066], [2.23832, 3.17526, 27.107826], [2.23832, 3.17526, 35.564243], [2.23832, 3.17526, 44.02066], [1.15777, 1.753882, 29.768763], [1.15777, 1.753882, 38.22518], [1.15777, 1.753882, 46.681597], [4.08177, 1.1328, 28.675098], [4.08177, 1.1328, 37.131515], [4.08177, 1.1328, 45.587932], [1.77333, 4.677882, 29.768763], [1.77333, 4.677882, 38.22518], [1.77333, 4.677882, 46.681597], [4.69733, 4.0568, 28.675098], [4.69733, 4.0568, 37.131515], [4.69733, 4.0568, 45.587932], [5.16232, 5.559422, 22.879618], [5.16232, 5.559422, 31.336035], [5.16232, 5.559422, 39.792452], [5.16232, 5.559422, 48.248869], [3.61678, 2.635422, 31.336035], [3.61678, 2.635422, 39.792452], [3.61678, 2.635422, 48.248869], [0.00355, 5.829341, 24.993722], [0.00355, 5.829341, 33.450139], [0.00355, 5.829341, 41.906556], [2.92755, 2.905341, 24.993722], [2.92755, 2.905341, 33.450139], [2.92755, 2.905341, 41.906556], [2.924, 2.924, 0.0], [0.00355, 5.829341, 29.22193], [0.00355, 5.829341, 37.678347], [0.00355, 5.829341, 46.134764], [2.92755, 2.905341, 29.22193], [2.92755, 2.905341, 37.678347], [2.92755, 2.905341, 46.134764], [3.00919, 5.569216, 27.107826], [3.00919, 5.569216, 35.564243], [3.00919, 5.569216, 44.02066], [5.76991, 2.645216, 27.107826], [5.76991, 2.645216, 35.564243], [5.76991, 2.645216, 44.02066], [2.84591, 0.241466, 22.879618], [2.84591, 0.241466, 31.336035], [2.84591, 0.241466, 39.792452], [2.84591, 0.241466, 48.248869], [0.08519, 3.165466, 31.336035], [0.08519, 3.165466, 39.792452], [0.08519, 3.165466, 48.248869]]}, "structure_after_relaxing_A": {"symbols": ["O", "O", "O", "O", "O", "O", "O", "O", "O", "O", "O", "O", "O", "O", "O", "O", "O", "O", "O", "O", "O", "O", "O", "O", "O", "O", "O", "O", "O", "O", "O", "O", "O", "Zr", "Zr", "Zr", "Sn", "Sn", "Sn", "Sn", "Sn", "Zr", "Zr", "Zr", "Ba", "Ba", "Ba", "Pb", "Pb", "Pb", "Ba", "Ba", "Pb", "Pb", "Pb", "O", "O", "O", "O", "O", "O", "O", "O", "O", "O", "O", "O", "O", "O", "O", "O", "O", "O", "O", "O", "O", "O", "O", "O", "O", "O", "O", "O", "O", "O", "O", "O", "O", "O", "O", "O", "O", "O", "O", "Lu", "Lu", "Lu", "Lu", "Lu", "Lu", "Lu", "Lu", "Lu", "Lu", "Lu", "Lu", "Lu", "La", "La", "La", "La", "La", "La", "La", "La", "La", "La", "La", "La", "La"], "cell": [[5.848, 0.0, 0.0], [0.0, 5.848, 0.0], [0.00355, -0.018659, 50.362973]], "positions": [[1.217769, 1.593962, 49.835239], [1.544287, 1.392011, 8.31525], [1.518753, 1.419994, 16.603033], [4.438085, 1.524201, 8.456412], [4.45659, 1.559433, 16.818615], [1.686464, 4.631002, 49.821179], [1.412498, 4.31023, 8.18331], [1.462316, 4.36912, 16.470974], [4.306296, 4.442419, 8.324472], [4.307495, 4.448471, 16.644615], [0.203675, 5.660847, 2.066637], [0.107314, 5.619919, 10.417006], [0.135388, 5.910697, 18.742098], [2.631502, 3.007526, 2.100294], [2.703584, 3.018483, 10.385208], [2.871361, 3.005624, 18.710465], [1.517349, 1.368925, 4.242974], [1.563655, 1.334723, 12.481297], [1.562038, 1.359824, 20.974056], [4.419531, 1.47015, 4.027653], [4.499347, 1.544454, 12.342454], [4.486926, 1.569835, 20.471461], [1.420939, 4.367537, 4.361188], [1.352526, 4.283191, 12.617129], [1.468558, 4.448866, 21.079981], [4.382109, 4.40675, 4.058192], [4.288218, 4.492922, 12.478286], [4.217903, 4.593193, 20.838282], [5.701786, 0.19229, 6.230866], [5.744559, 0.207726, 14.542577], [3.178293, 2.834712, 6.265224], [3.148289, 2.809162, 14.574375], [3.257676, 2.589378, 22.831028], [-0.051512, 0.020475, -0.065048], [0.001291, 5.841215, 8.319861], [0.017941, 5.770941, 16.635301], [2.925291, 2.917215, 8.319861], [2.888756, 2.922285, 16.645017], [0.002243, 5.851779, 4.163755], [0.001937, 5.837823, 12.479792], [-0.014315, 5.842034, 20.822074], [2.869071, 2.90439, 4.149373], [2.925937, 2.913823, 12.479792], [2.902706, 2.971678, 20.815017], [2.919867, -0.010024, 2.148099], [2.960431, 0.026498, 10.394238], [2.904905, -0.002356, 18.72176], [-0.007979, 3.164103, 2.163279], [0.181608, 3.098538, 10.404701], [-0.210762, 2.619187, 18.665071], [2.895439, 5.808439, 6.251459], [2.891443, 5.801148, 14.565345], [5.640549, 2.740509, 6.25496], [5.670265, 2.729107, 14.554882], [5.791761, 2.729631, 22.958691], [1.011068, 1.888274, 24.757222], [1.15777, 1.753882, 32.903307], [1.159411, 1.754619, 41.359056], [4.08491, 1.126169, 25.414924], [4.08177, 1.1328, 33.996971], [4.093204, 1.14409, 42.459691], [4.067521, 1.032505, 0.099796], [1.984917, 4.864851, 24.51621], [1.77333, 4.677882, 32.903307], [1.772692, 4.678403, 41.357304], [4.682153, 4.073035, 25.48469], [4.69733, 4.0568, 33.996971], [4.690086, 4.067966, 42.459845], [4.843374, 3.998093, 0.160727], [0.692016, 0.204429, 27.09773], [0.69278, 0.25126, 35.564243], [0.704984, 0.254369, 44.012314], [2.248917, 3.192111, 27.10663], [2.23832, 3.17526, 35.564243], [2.229715, 3.17769, 44.004448], [1.18197, 1.733586, 29.763716], [1.15777, 1.753882, 38.22518], [1.170525, 1.736254, 46.692549], [4.112738, 1.156037, 28.616392], [4.08177, 1.1328, 37.131515], [4.091041, 1.122559, 45.591165], [1.75704, 4.653357, 29.795498], [1.77333, 4.677882, 38.22518], [1.780592, 4.671031, 46.670667], [4.687203, 4.073757, 28.634538], [4.69733, 4.0568, 37.131515], [4.704794, 4.053132, 45.594456], [5.441522, 6.129032, 22.826328], [5.157874, 5.557595, 31.331235], [5.16232, 5.559422, 39.792452], [5.25405, 5.589945, 48.255185], [3.626756, 2.631083, 31.331306], [3.61678, 2.635422, 39.792452], [3.585918, 2.670358, 48.189314], [0.076072, 5.770221, 25.006222], [0.00355, 5.829341, 33.450139], [0.006932, 5.831301, 41.899923], [2.881941, 2.902197, 25.013481], [2.92755, 2.905341, 33.450139], [2.926801, 2.907142, 41.899808], [2.971703, 2.941677, -0.052387], [0.006988, 5.819655, 29.210978], [0.00355, 5.829341, 37.678347], [0.032071, 5.821557, 46.108302], [2.941682, 2.91077, 29.211029], [2.92755, 2.905341, 37.678347], [2.9158, 2.900896, 46.110465], [3.043275, 5.574995, 27.048203], [3.00919, 5.569216, 35.564243], [3.022022, 5.567326, 44.015811], [5.779707, 2.618543, 27.060849], [5.76991, 2.645216, 35.564243], [5.76473, 2.645005, 44.012114], [2.970056, 0.117039, 22.808724], [2.840987, 0.23915, 31.330835], [2.84591, 0.241466, 39.792452], [2.865558, 0.242169, 48.245633], [0.099044, 3.161759, 31.322], [0.08519, 3.165466, 39.792452], [0.065245, 3.144436, 48.261922]]}}, "run_times": ["r²SCAN relaxation of a strained layer in the DFT code, 4 runs (20 atoms): 56 to 248 s each on 16 vCPUs (AMD EPYC, Intel Xeon).", "r²SCAN bands and permittivity of a strained layer in the DFT code, 2 runs (20 atoms): 124 to 442 s each on 16 vCPUs (Intel Xeon).", "r²SCAN, HSE06, dielectric-dependent hybrid and spin–orbit levels of a strained layer in the DFT code, 2 runs (20 atoms): 190 to 199 s each on 16 vCPUs (AMD EPYC).", "r²SCAN relaxation of the superlattice (120 atoms): 414 s on 16 vCPUs (AMD EPYC).", "r²SCAN levels of a strained layer in the DFT code, without and with spin–orbit coupling (20 atoms): 10 s on 32 vCPUs (AMD EPYC).", "dielectric-dependent hybrid levels of a strained layer in the DFT code, without and with spin–orbit coupling (20 atoms): 35 s on 32 vCPUs (AMD EPYC)."]}